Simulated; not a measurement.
{"formula": "Ru3Pt2", "space_group": "C2/m", "property": "plasma frequency and Fermi velocity", "method": {"name": "r²SCAN", "program": "The DFT code and BoltzTraP2 26.3.1", "known_error": "In our tests on 28 metals, its plasma frequencies missed the measured ones by 13% in the median and were mostly too high, most of all in the magnets Fe and FeSn, at 1.7 and 2.6 times the measured."}, "notes": ["BoltzTraP2 interpolated the bands from 6298 irreducible k-points. The sums over the Fermi surface are at 300 K, without spin–orbit coupling. The plasma frequency is Drude's, unscreened. All electrons are taken to have one mean free path λ, which isn't calculated. Correlations that make electrons heavier are left out."], "values": {"plasma_frequency_eV": 6.52, "rms_fermi_velocity_1e5_m_per_s": 4.68, "resistivity_times_mean_free_path_1e-16_ohm_m2": 5.88, "lowest_plasma_frequency_eV": 6.15, "highest_plasma_frequency_eV": 6.75, "resistivity_times_mean_free_path_along_best_axis_1e-16_ohm_m2": 5.62, "resistivity_times_mean_free_path_along_worst_axis_1e-16_ohm_m2": 6.46}, "structure": {"cell": {"a": 8.597, "b": 3.828, "c": 6.077, "beta": 134.83}, "sites": [["Ru", "2a", 0, 0, 0], ["Ru", "4i", 0.3898, 0, 0.5893], ["Pt", "4i", 0.2046, 0, 0.8025]], "relaxed_in": "r²SCAN", "starting_structure": "a calculated one from the Alexandria database"}, "ground_state": {"method": "r²SCAN", "program": "dft", "energy_above_hull_meV_per_atom": 63, "magnetic_order": "none"}, "notes_on_the_results": {"notes": ["The plasma frequency is 6.75 eV along b, 6.64 at 18° from a and 6.15 at 18° from the normal to the ab plane, with a root mean square of 6.52. On their own k-mesh, these sums have 1.05 states per eV and atom at the Fermi level.", "The resistivity times λ is 5.62 × 10⁻¹⁶ Ω m² along b, 5.63 at 8° from a and 6.46 at 8° from the normal to the ab plane, with a harmonic mean of 5.88."]}, "run_times": {"this_property": ["r²SCAN single point with band energies, 4 runs (5 atoms, 640 k-points): from 13 s to 22 s (both of those: bands at 320 k-points) on 4 vCPUs (AMD EPYC), summing to 71 s.", "r²SCAN single point with band energies, 7 runs (5 atoms, 640 k-points): from 9 s (bands at 779 k-points) to 14 s (bands at 1,574 k-points) on 16 vCPUs (AMD EPYC), summing to 89 s.", "BoltzTraP2, band interpolation and Boltzmann transport, 3 runs (5 atoms, 7 bands): from 9 s (779 irreducible k-points) to 38 s (2,295 irreducible k-points) on 4 vCPUs (AMD EPYC), summing to 57 s.", "BoltzTraP2, band interpolation and Boltzmann transport (5 atoms, 7 bands, 6,298 irreducible k-points): 95 s on 32 vCPUs (Intel Xeon).", "Together these used 83 vCPU-minutes."]}}